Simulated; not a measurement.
{"formula": "C15H17N5O", "space_group": "P-1", "property": "relaxed structure and formation energy", "method": {"name": "r²SCAN+rVV10", "program": "dft", "known_error": "On molecular and organic crystals with hydrogen in our tests, none with a Hubbard U, it put 14 formation energies 0.1 eV per atom below their measured enthalpies, and made volumes 5% too small, on average. Its competing phases and elements may have used any of our builds. Put on one zero, their energies agreed within 0.13 meV per atom in nine of ten, but about one magnetic run in fifty ended in another state."}, "notes": ["The hull is built from a list of measured and predicted phases of these elements, in the same method. Most of those were relaxed by a learned potential and then loosely by DFT, which in a few left the potential's cell as it was.", "The formation energy leaves out zero-point energy, which matters with so much hydrogen, and in our tests those of compounds rich in N–H bonds lay 0.06 to 0.19 eV per atom below their measured enthalpies.", "The cohesive energy is relative to free atoms, and not to free molecules.", "An organic compound can lie far above the hull and still keep, since its bonds change only over high barriers.", "The groups are judged by their atoms' distances, and leave out bonds to metals.", "A label such as C1 counts that element's sites, in the structure's order.", "The formation energy is relative to graphite, H₂ molecules, O₂ molecules and N₂ molecules.", "Our list of phases has no other structure of this formula, so none was compared.", "In a crystal of molecules, the gap in r²SCAN+rVV10 was typically 35 to 45% narrower than by G₀W₀ in our tests."], "values": {"formation_energy_eV_per_atom": -0.08, "energy_above_hull_meV_per_atom": 198, "cohesive_energy_eV_per_atom": 4.87, "band_gap_eV": 2.36, "gap_is_direct": false, "least_direct_gap_eV": 2.4, "density_g_per_cm3": 1.42, "volume_Å3_per_atom": 8.74, "magnetic_order": "none", "covalent_groups_of_non_metals_per_formula_unit": {"C3H7NO": 1, "C12H10N4": 1}, "dimensions_of_bonding": 0, "is_polar": false, "nearest_neighbours_Å": {"H–N": 1.02, "C–H": 1.08, "C–N": 1.17, "C–O": 1.24, "C–C": 1.37}, "neighbours": {"C1": "1 H at 1.10 Å, 1 O at 1.24 Å and 1 N at 1.33 Å (O–C–N 125°)", "C2 and C14": "1 N at 1.17 Å and 1 C at 1.39 to 1.40 Å (N–C–C 177 to 179°)", "C3, C4 and C6": "3 C at 1.39 to 1.44 Å", "C5, C7, C9 and C12": "1 H at 1.08 Å and 2 C at 1.37 to 1.41 Å (C–C–C 121°)", "C8": "2 N at 1.33 Å and 1 C at 1.44 Å", "C10 and C15": "2 H at 1.09 Å (109° apart), 1 N at 1.46 Å and 1 C at 1.54 Å (N–C–C 102 to 103°)", "C11 and C13": "3 H at 1.09 Å and 1 N at 1.45 Å", "H1, H3, H4, H5, H6, H7, H8, H9, H10, H11, H12, H13, H14, H16 and H17": "1 C at 1.08 to 1.10 Å", "H2": "1 N at 1.02 Å, facing 1 N at 1.93 Å (N–H···N 170°)", "H15": "1 N at 1.03 Å, facing 1 O at 1.72 Å (N–H···O 169°)", "O": "1 C at 1.24 Å", "N1 and N4": "1 C at 1.17 Å", "N2 and N5": "1 H at 1.02 to 1.03 Å and 2 C at 1.33 to 1.46 Å (C–N–C 111°)", "N3": "3 C (1 at 1.33 and 2 at 1.45 Å)"}, "lowest_mixture_of_other_formulas": [{"formula": "NH3", "space_group": "P2_13", "share_of_atoms": 0.421, "formation_energy_eV_per_atom": -0.365, "structure_is_from": "the Materials Project"}, {"formula": "C", "share_of_atoms": 0.395}, {"formula": "NH3·H2O", "space_group": "Pbca", "share_of_atoms": 0.184, "formation_energy_eV_per_atom": -0.675}], "energy_above_that_mixture_meV_per_atom": 198}, "structure": {"cell": {"a": 5.577, "b": 11.2, "c": 10.91, "alpha": 86.4, "beta": 78.01, "gamma": 85.58}, "sites": [["C", "2i", 0.0299, 0.258, 0.4224], ["C", "2i", 0.0347, 0.6532, 0.2648], ["C", "2i", 0.0635, 0.8663, 0.1843], ["C", "2i", 0.1205, 0.8922, 0.8279], ["C", "2i", 0.1237, 0.0743, 0.1165], ["C", "2i", 0.1633, 0.744, 0.1919], ["C", "2i", 0.1812, 0.0995, 0.7598], ["C", "2i", 0.2118, 0.7686, 0.8354], ["C", "2i", 0.2129, 0.9567, 0.1218], ["C", "2i", 0.2296, 0.5688, 0.8999], ["C", "2i", 0.2704, 0.8825, 0.4796], ["C", "2i", 0.2711, 0.9815, 0.766], ["C", "2i", 0.3778, 0.6631, 0.4807], ["C", "2i", 0.4012, 0.7139, 0.1273], ["C", "2i", 0.4638, 0.5959, 0.8032], ["H", "2i", 0.0577, 0.3537, 0.3987], ["H", "2i", 0.0839, 0.3053, 0.0419], ["H", "2i", 0.1406, 0.4942, 0.8737], ["H", "2i", 0.1464, 0.9462, 0.537], ["H", "2i", 0.2459, 0.1411, 0.0694], ["H", "2i", 0.2626, 0.9031, 0.3812], ["H", "2i", 0.2667, 0.5501, 0.994], ["H", "2i", 0.3, 0.1675, 0.7121], ["H", "2i", 0.2987, 0.5786, 0.5161], ["H", "2i", 0.4028, 0.933, 0.0794], ["H", "2i", 0.3683, 0.4306, 0.1628], ["H", "2i", 0.4326, 0.663, 0.3786], ["H", "2i", 0.4609, 0.9584, 0.7227], ["H", "2i", 0.4576, 0.8892, 0.4925], ["H", "2i", 0.4372, 0.2277, 0.2814], ["H", "2i", 0.4706, 0.5522, 0.7155], ["H", "2i", 0.4579, 0.3268, 0.4823], ["O", "2i", 0.1962, 0.1782, 0.3941], ["N", "2i", 0.0685, 0.423, 0.6731], ["N", "2i", 0.0784, 0.6809, 0.8958], ["N", "2i", 0.1981, 0.7617, 0.5177], ["N", "2i", 0.4002, 0.3066, 0.9299], ["N", "2i", 0.4367, 0.7264, 0.7839]], "relaxed_in": "r²SCAN+rVV10", "before_relaxation": {"source": "a measured one from the Crystallography Open Database", "space_group": "P-1", "cell": {"a": 5.633, "b": 11.262, "c": 11.269, "alpha": 86.44, "beta": 77.44, "gamma": 85.49}, "sites": [["C", "2i", 0.03, 0.2607, 0.4211], ["C", "2i", 0.0394, 0.6528, 0.262], ["C", "2i", 0.0686, 0.8654, 0.1838], ["C", "2i", 0.118, 0.8948, 0.8298], ["C", "2i", 0.1231, 0.0717, 0.1145], ["C", "2i", 0.1695, 0.7439, 0.1909], ["C", "2i", 0.1739, 0.1004, 0.7602], ["C", "2i", 0.2115, 0.7713, 0.8374], ["C", "2i", 0.2145, 0.9553, 0.1205], ["C", "2i", 0.2308, 0.5723, 0.9002], ["C", "2i", 0.2655, 0.8792, 0.4806], ["C", "2i", 0.2652, 0.9833, 0.7669], ["C", "2i", 0.3736, 0.6606, 0.4811], ["C", "2i", 0.4062, 0.7134, 0.1258], ["C", "2i", 0.4625, 0.5996, 0.805], ["H", "2i", 0.053, 0.347, 0.3994], ["H", "2i", 0.064, 0.3018, 0.048], ["H", "2i", 0.148, 0.5097, 0.8753], ["H", "2i", 0.16, 0.9364, 0.5311], ["H", "2i", 0.231, 0.1308, 0.0704], ["H", "2i", 0.26, 0.8958, 0.3965], ["H", "2i", 0.263, 0.5534, 0.9798], ["H", "2i", 0.278, 0.1611, 0.7161], ["H", "2i", 0.303, 0.5835, 0.5148], ["H", "2i", 0.378, 0.934, 0.0835], ["H", "2i", 0.387, 0.4203, 0.1643], ["H", "2i", 0.414, 0.6603, 0.3923], ["H", "2i", 0.429, 0.9633, 0.7299], ["H", "2i", 0.43, 0.886, 0.4909], ["H", "2i", 0.454, 0.2294, 0.2744], ["H", "2i", 0.468, 0.5601, 0.7293], ["H", "2i", 0.48, 0.3296, 0.4875], ["O", "2i", 0.1954, 0.1821, 0.3917], ["N", "2i", 0.0638, 0.4226, 0.679], ["N", "2i", 0.0827, 0.6855, 0.9004], ["N", "2i", 0.1948, 0.759, 0.5189], ["N", "2i", 0.3986, 0.3069, 0.9312], ["N", "2i", 0.4307, 0.729, 0.7834]]}}, "measured": ["Measured at 100 K: a = 5.633 Å, b = 11.262 Å, c = 11.269 Å, α = 86.44°, β = 77.44° and γ = 85.49° (Journal of Materials Chemistry C, 2016; COD 7234887). The relaxed volume is 4.5% smaller. In the measured cell, the relaxed fractional coordinates put every atom but H within 0.09 Å of its measured place, and every H within 0.19 Å. A measured place of H is often rough, above all where it was found with X-rays, which hardly see H and put it too near the atom that it is bonded to."], "notes_on_the_results": {"notes": ["DFT reaches this structure both by itself and after a learned potential has taken the relaxation's first steps. No distortion of lower symmetry was looked for, except any that an order of spins or orbitals brings, so the crystal may be unstable against one.", "The strongest bonds, judged by their lengths, form separate C₁₂H₁₀N₄ and C₃H₇ON groups, and the shortest contact between those is H–O at 1.72 Å. Between atoms other than H it is O–N at 2.74 Å.", "No moments survive from a start with parallel spins.", "The band gap is indirect, from a point near k = (0.12, 0.4, −0.08) to a point near k = (0.42, 0.5, 0.61). The least direct gap lies at a point near k = (0.38, 0.46, −0.1). Here k is in the reciprocal axes of the conventional cell."]}, "run_times": {"relaxation_and_ground_state": ["The learned potential PET-MAD, first guess at the structure, which DFT may not use (76 atoms): 55 s on 4 vCPUs (AMD EPYC).", "r²SCAN+rVV10 single point, 2 runs (76 atoms, 16 k-points, spin-polarised): 9 to 22 s each on 16 vCPUs.", "r²SCAN+rVV10 relaxation, 5 runs (76 atoms): from 6 s (16 k-points, 2 steps) to 71 s (16 k-points, 14 steps) on 16 vCPUs, summing to 2.8 min.", "r²SCAN+rVV10 single point with band energies, 3 runs (76 atoms, 16 k-points): from 41 s (bands at 45 k-points) to 47 s (bands at 60 k-points) on 16 vCPUs (Intel Xeon), summing to 2.2 min.", "Together these used 92 vCPU-minutes."]}}